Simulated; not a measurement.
{"formula": "KTaO3", "space_group": "Pm-3m", "property": "relaxed structure and ground state", "method": {"name": "SCAN", "program": "VASP 6.6.1", "in_general": "The crystal is relaxed with density functional theory in VASP, a plane-wave PAW code, using SCAN, a meta-GGA functional, with spin. DFT starts from a learned potential's guess (PET-MAD or PET-OMat) where that lies near the starting structure, and from the starting structure too where the guess goes far. A few collinear magnetic orders are tried wherever a moment survives, and the relaxation keeps the starting symmetry unless such an order lowers it. All this is at 0 K, for perfectly ordered crystals, without zero-point energy, spin–orbit coupling, a Hubbard U or long-range dispersion forces. VASP gives the energies, forces and stresses, and our own optimiser moves the atoms and the cell, with the stress corrected for the finite cutoff."}, "structure": {"cell": {"a": 3.978}, "sites": [["K", "1a", 0, 0, 0], ["Ta", "1b", 0.5, 0.5, 0.5], ["O", "3c", 0, 0.5, 0.5]], "relaxed_in": "SCAN", "starting_structure": "a measured one from the Crystallography Open Database", "before_relaxation": {"space_group": "Pm-3m", "cell": {"a": 3.988}, "sites": [["K", "1a", 0, 0, 0], ["Ta", "1b", 0.5, 0.5, 0.5], ["O", "3c", 0, 0.5, 0.5]]}}, "values": {"volume_Å3_per_atom": 12.59, "density_g_per_cm3": 7.07, "formation_energy_eV_per_atom": -2.915, "band_gap_eV": 2.58, "least_direct_gap_eV": 3.22, "magnetic_order": "none"}, "measured": ["Measured at 298 K: a = 3.988 Å (Zhurova et al., Acta Crystallographica B, 2000; COD 2102087). The relaxed volume is 0.8% smaller."], "notes_on_the_results": {"notes": ["Relaxed KTaO₃: space group Pm-3m, 5 atoms in the primitive cell, 12.59 Å³ per atom, 7.07 g/cm³", "Neighbours: K has 12 O at 2.81 Å [KO₁₂ cuboctahedron]. Ta has 6 O at 1.99 Å [TaO₆ octahedron]. O has 2 Ta at 1.99 Å (180° apart) and 4 K at 2.81 Å. The shortest K–Ta distance is 3.44 Å, K–K 3.98 Å and Ta–Ta 3.98 Å.", "Formation energy: −2.915 eV per atom, from bcc K (space group Im-3m), bcc Ta (space group Im-3m) and O₂ molecules.", "Magnetism: no moments survive from a start with parallel spins.", "Band gap (SCAN): 2.58 eV, indirect, from R to Γ. The least direct gap is 3.22 eV, at Γ."]}, "run_times": {"this_calculation": ["VASP, SCAN single point, 2 runs (5 atoms): 37 s (500 k-points) and 46 s (5×5×5 k-mesh, spin-polarised, light settings) on 4 vCPUs (Intel Xeon).", "The learned potential PET-OMat, finite-difference Hessian to precondition DFT's relaxation (5 atoms): 10 s on 4 vCPUs (AMD EPYC).", "VASP, SCAN relaxation (5 atoms, 5×5×5 k-mesh, 3 steps): 57 s on 4 vCPUs (AMD EPYC).", "VASP, SCAN single point with band energies (5 atoms, 128 k-points, bands at 49 k-points): 88 s on 4 vCPUs (AMD EPYC).", "Together these used 16 vCPU-minutes."]}}